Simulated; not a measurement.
{"formula": "AgFeBrCl3", "space_group": "P1", "property": "electric field gradients and quadrupole couplings", "method": {"name": "r²SCAN+U+rVV10 (U = 2.5 eV on Fe)", "program": "dft", "known_error": "In our tests on 74 crystals, none a known magnet or with a U, 83 quadrupole couplings lay typically 10% from the measured ones, but small ones can be far off, and in four salts with nearly degenerate d orbitals Fe's Mössbauer splittings were mostly 1.6 to 3 times too large."}, "notes": ["The gradients are for atoms at rest. Vzz is the tensor's principal value of largest size. A coupling is the size of eQVzz/h, for the isotope's tabulated quadrupole moment Q (Stone, IAEA, INDC(NDS)-0833, 2021). A site's number counts its element's sites in the structure's order.", "The gradients are those of the magnetic state, whose order, uneven filling of the orbitals or slight distortion can give a site a gradient or an asymmetry that the structure's symmetry forbids. Where it makes a site's atoms differ, the largest is given. An NQR line leaves out the hyperfine field of that order, which would split it.", "The remaining notes are on the crystal's structure and ground state.", "In our tests on five chlorides and bromides, the gap in r²SCAN with a U was up to 1.5 eV too narrow.", "r²SCAN+U+rVV10 can choose the wrong magnetic order, or give one to a crystal that really has none."], "caution": "Some of these results are doubtful; see the notes after them.", "values": {"sites": {"Ag": {"Vzz_1e21_V_per_m2": -1.27, "asymmetry": 0.99}, "Fe": {"Vzz_1e21_V_per_m2": 1.27, "asymmetry": 0.67}, "Br": {"Vzz_1e21_V_per_m2": -19.6, "asymmetry": 0.87, "isotope": "79Br", "quadrupole_coupling_size_MHz": 146, "highest_NQR_line_MHz": 81.6}, "Cl1": {"Vzz_1e21_V_per_m2": 8.93, "asymmetry": 0.9, "Vzz_axis": "at 16° to its shortest bond (to Fe)", "isotope": "35Cl", "quadrupole_coupling_size_MHz": 17.7, "highest_NQR_line_MHz": 9.95}, "Cl2": {"Vzz_1e21_V_per_m2": -8.63, "asymmetry": 0.93, "Vzz_axis": "at 89° to its shortest bond (to Fe)", "isotope": "35Cl", "quadrupole_coupling_size_MHz": 17.1, "highest_NQR_line_MHz": 9.67}, "Cl3": {"Vzz_1e21_V_per_m2": 8.61, "asymmetry": 0.95, "Vzz_axis": "at 16° to its shortest bond (to Fe)", "isotope": "35Cl", "quadrupole_coupling_size_MHz": 17.0, "highest_NQR_line_MHz": 9.7}}}, "structure": {"cell": {"a": 5.576, "b": 5.566, "c": 6.545, "alpha": 113.77, "beta": 113.99, "gamma": 92.06}, "sites": [["Ag", "1a", 0, 0, 0], ["Fe", "1a", 0.7529, 0.2416, 0.5026], ["Br", "1a", 0.1546, 0.5872, 0.7472], ["Cl", "1a", 0.4348, 0.3815, 0.272], ["Cl", "1a", 0.6137, 0.1479, 0.7411], ["Cl", "1a", 0.8494, 0.8779, 0.2747]], "relaxed_in": "r²SCAN+U+rVV10 (U = 2.5 eV on Fe)", "starting_structure": "a calculated one from the Open Quantum Materials Database"}, "ground_state": {"method": "r²SCAN+U+rVV10", "program": "dft", "energy_above_hull_meV_per_atom": 59, "magnetic_order": "antiferromagnetic"}, "notes_on_the_results": {"notes": ["By Löwdin's projections, Cl1's p orbital along the axis of Vzz holds 1.75 electrons, and the two across it 1.89 each on average; Cl2's p orbital along the axis of Vzz holds 1.93 electrons, and the two across it 1.80 each on average; Cl3's p orbital along the axis of Vzz holds 1.75 electrons, and the two across it 1.89 each on average. These counts move charge from anions to cations, so they compare only between sites with like neighbours, and to about 0.03 electron. In our tests an imbalance of under 0.2 electron followed the gradient poorly.", "Where the asymmetry is near 1, Vzz's sign and axis say little."]}, "run_times": {"this_property": ["r²SCAN+U+rVV10 single point with electric field gradients (12 atoms, 144 k-points, spin-polarised): 96 s on 16 vCPUs (Intel Xeon).", "r²SCAN+U+rVV10 single point (12 atoms, 144 k-points, spin-polarised): 57 s on 16 vCPUs (AMD EPYC).", "Together these used 41 vCPU-minutes."]}}